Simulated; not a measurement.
{"formula": "HoCu4Ag", "space_group": "F-43m", "property": "surface energy and work function", "of": {"face": "(1 1 1)", "terminations": ["Ag, with Cu at 0.50 Å beneath it as cut", "3 Cu, with Ho at 1.53 Å beneath it as cut"]}, "method": {"name": "r²SCAN on a slab", "program": "our DFT code", "known_error": "In our r²SCAN tests, work functions were 0.2 eV too low on average and up to 0.7 (37 faces of 16 crystals), and five elements' mean surface energies within 21% of measurement; compounds' are untested."}, "notes": ["The surface stress is rough: in our test on one face of a metal, it went from 0.8 to 1.9 N/m with the mesh and the thickness.", "The cut breaks 27.8 Cu–Ag (2.92 Å), 13.9 Cu–Cu (2.47 Å), 13.9 Ho–Cu (2.93 Å) and 4.6 Ho–Ag (3.05 Å) bonds per nm², for the two new faces together.", "The slab's two sides differ, so its energy and stress are their means, and any pair of numbers is in the order of the terminations.", "The slab is bare and stoichiometric. A learned potential (PET-OMat) chose its cut and starting positions, from which r²SCAN relaxed it, with its middle held. A reconstruction may have been missed, and no other thickness was tried.", "The remaining notes are on the crystal's structure and ground state.", "Ho is calculated as trivalent, with its 4f electrons held in the core, so their moment and levels are left out. Its PAW file is pslibrary's, regenerated with an added f projector that was set by agreement with VASP."], "structure": {"cell": {"a": 7.054}, "sites": [["Ho", "4a", 0, 0, 0], ["Cu", "16e", 0.624, 0.624, 0.624], ["Ag", "4c", 0.25, 0.25, 0.25]], "relaxed_in": "r²SCAN", "starting_structure": "a calculated one from the Materials Project", "slab": {"atoms": 24, "thickness_A": 16.3, "surface_cell": {"a": 4.99, "b": 4.99, "gamma": 120.0}}}, "values": {"mean_surface_energy_J_per_m2": 1.53, "work_function_eV": [4.39, 4.7], "mean_tensile_surface_stress_averaged_over_directions_N_per_m": 0.7, "outer_atoms_move_out_from_slab_middle_A": [{"Ag": -0.17}, {"Cu": -0.06}]}, "ground_state": {"method": "r²SCAN", "program": "our DFT code", "energy_above_hull_meV_per_atom": 0, "magnetic_order_without_4f_moments": "none"}, "notes_on_the_results": {"notes": ["Another cut of this face gives 1.54 J/m², as the mean of its two sides."]}, "run_times": {"this_property": ["The learned potential PET-OMat, first guess at the structure, which DFT may not use (6 atoms): 10 s on 4 vCPUs (AMD EPYC).", "The learned potential PET-OMat, screening and relaxations of candidate slabs, 3 runs (at most 112 atoms): from 39 s (1 face) to 98 s (7 faces) on 16 vCPUs (Intel Xeon), summing to 3.1 min.", "Our DFT code, r²SCAN relaxation in a fixed cell, 7 runs (cell with vacuum, 4 steps): from 23 s (24 atoms, 64 k-points) to 1.9 min (48 atoms, 32 k-points) on 16 vCPUs, summing to 6.4 min.", "Our DFT code, r²SCAN single point, 9 runs: from 29 s (24 atoms, 121 k-points, cell with vacuum) to 2.8 min (48 atoms, 66 k-points, cell with vacuum) on 16 vCPUs, summing to 13 min.", "Our DFT code, r²SCAN single point, 3 runs (6 atoms): from 71 s (1,936 k-points) to 2.6 min (2,288 k-points) on 4 vCPUs (AMD EPYC), summing to 5.2 min.", "Together these used 6.4 vCPU-hours.", "These runs were for 7 cuts of its faces together."]}}